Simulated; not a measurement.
{"formula": "YSi3N5", "space_group": "P2_12_12_1", "property": "point defect", "of": {"defect": "N on Si's site", "site": ["Si", "4a", 0.0318, 0.6626, 0.8354]}, "method": {"name": "HSE06 supercell at one k-point, with the atoms held where r²SCAN left them after a search in PBEsol, and corrected for its size", "program": "VASP 6.6.1, with our DFT code for the band gap and the permittivities, and pydefect 0.10.1 for the correction"}, "notes": ["Only the nearest neighbours are listed, so longer bonds may be left out.", "The remaining notes are on the crystal's structure and ground state.", "The gap in r²SCAN is typically 20 to 30% too narrow, by our tests."], "caution": "Some of these results are doubtful; see the notes after them.", "values": {"host_band_gap_eV": 5.14, "stable_charges": [1, 0, -1], "further_charges_may_be_stable": true, "transition_levels": [{"charges": "+1/0", "above_valence_band_eV": 2.16, "below_conduction_band_eV": 2.98}, {"charges": "0/-1", "above_valence_band_eV": 3.03, "below_conduction_band_eV": 2.12}]}, "structure": {"cell": {"a": 4.715, "b": 7.74, "c": 11.158}, "sites": [["Y", "4a", 0.0034, 0.0536, 0.3201], ["Si", "4a", 0.0039, 0.7914, 0.5824], ["Si", "4a", 0.0318, 0.6626, 0.8354], ["Si", "4a", 0.0412, 0.9634, 0.0399], ["N", "4a", 0.0782, 0.8431, 0.9163], ["N", "4a", 0.1812, 0.8819, 0.1693], ["N", "4a", 0.183, 0.7045, 0.6994], ["N", "4a", 0.2048, 0.4782, 0.9002], ["N", "4a", 0.2275, 0.1452, 0.9839]], "relaxed_in": "r²SCAN", "starting_structure": "a guess, made by putting other elements into another crystal's structure, and relaxing or resizing it with learned potentials"}, "ground_state": {"method": "r²SCAN", "program": "our DFT code", "energy_above_hull_meV_per_atom": 31, "magnetic_order": "none"}, "notes_on_the_results": {"notes": ["Charges from +1 to −1 were calculated, in a supercell of 72 atoms whose images lie 9.1 Å apart. There, at one mean-value k-point, away from Γ, VASP relaxed 14 defect structures with PBEsol, and then, with r²SCAN, the best at each charge that the defect held. A relaxation stops, often at its first step in the second functional, once it is predicted to gain under 4 meV more in the first or 8 meV in the second, and that gain is counted. One that runs out of steps may have up to 50 meV left. The size correction (after Kumagai and Oba) uses a static permittivity of 12.4 to 17.3 by axis. Of three sites it is on the one that is lowest at a charge of +1, by 0.67 and 1.59 eV in PBEsol. Its other charges were started only there, and on another site its levels may differ.", "VASP then ran HSE06 on three of the defect's structures and on the perfect cell, with the atoms held. Those are the states that were stable in r²SCAN or might become so, and the hybrid hasn't tested any other charge. The valence-band top is the perfect cell's highest level, moved by r²SCAN's step from its k-point to the true top, and the gap of 5.1 eV is HSE06's by our DFT code.", "As the Fermi level rises through the gap, the defect's charge seems to go from +1 to 0, then −1. (+1/0) lies 2.16 eV above the valence-band top and 2.98 eV below the conduction-band bottom. (0/−1) lies 3.03 eV above the valence-band top and 2.12 eV below the conduction-band bottom.", "Counting from the valence-band top, the study from r²SCAN's energies, in the same gap, has (+1/0) at 2.26 eV; (0/−1) at 3.08 eV.", "At a charge of +1, it has 3 N at 1.31 to 1.35 Å, where Si had 4 N at 1.68 to 1.80 Å (of which 1 N is now 2.69 Å away), and lies 0.7 Å off the site. At a charge of 0, with one unpaired electron and 60% of the atoms' spin on one N, it has 3 N at 1.39 Å, where Si had 4 N at 1.68 to 1.80 Å (of which 1 N is now 2.61 Å away), and lies 0.6 Å off the site. At a charge of −1, it has 3 N at 1.46 Å, where Si had 4 N at 1.68 to 1.80 Å (of which 1 N is now 2.56 Å away), and lies 0.4 Å off the site.", "At a charge of +1, HSE06 leaves a force of 1.1 eV/Å, net of any in the perfect cell, on an atom, so that state might gain up to some tenths of an eV by relaxing.", "The study in r²SCAN has these doubts, which the hybrid hasn't tested. A separate search, for the crystal's doping limits, found this defect lower, with a formation energy at the valence-band top of 3.64 eV at a charge of +3, 8.58 eV at −1, 11.72 eV at −2, 15.78 eV at −3, 20.46 eV at −4, 23.74 eV at −5 and 33.74 eV at −7, though perhaps on another site. So a stable charge or a level may be missing or wrong here.", "HSE06 often makes so wide a gap too narrow, by a few tenths of an eV or, in the widest, by over 2 eV, so levels may lie further from one edge or both than is given, and one just inside the true gap may be missed."], "on_the_method": {"known_error": "This sort of defect wasn't checked systematically, but donors' levels deeper than 0.1 eV were 0.3 eV from measured ones on average, and anion vacancies' 0.5 eV."}}, "run_times": {"this_property": ["Our DFT code, r²SCAN single point (36 atoms, 30 k-points): 22 s on 4 vCPUs (AMD EPYC).", "Our DFT code, HSE06 single point with band energies (36 atoms, 18 k-points, bands at 6 k-points): 3.4 min on 16 vCPUs (AMD EPYC).", "Our DFT code, r²SCAN single point with band energies (36 atoms, 72 k-points, bands at 4 k-points): 16 s on 16 vCPUs (AMD EPYC).", "Our DFT code, r²SCAN DFPT Γ-point phonons, permittivity and Born charges with their ground state (36 atoms, 30 k-points, further k-points of its own for the field's response): 2.4 min on 16 vCPUs (AMD EPYC).", "pydefect, finite-size charge corrections, 14 runs: 2 s each on 4 vCPUs, summing to 28 s.", "Its runs, timed or not, include those on the perfect crystal, and the semilocal search for the defect's structures."]}}